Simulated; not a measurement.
{"formula": "Zr4TaZn5", "space_group": "P4/mmm", "property": "electric field gradients and quadrupole couplings", "method": {"name": "r²SCAN", "program": "dft", "known_error": "In our tests on 74 crystals, none a known magnet or with a U, 83 quadrupole couplings lay typically 10% from the measured ones, but small ones can be far off, and in four salts with nearly degenerate d orbitals Fe's Mössbauer splittings were mostly 1.6 to 3 times too large."}, "notes": ["The gradients are for atoms at rest. Vzz is the tensor's principal value of largest size. A coupling is the size of eQVzz/h, for the isotope's tabulated quadrupole moment Q (Stone, IAEA, INDC(NDS)-0833, 2021). A site's number counts its element's sites in the structure's order.", "Spin–orbit coupling is left out, which can move the gradients at and beside Ta. In our tests it moved some heavy elements' by next to nothing, and Bi's in Bi₂Se₃ by over half.", "The gradients are those of the magnetic state, whose order, uneven filling of the orbitals or slight distortion can give a site a gradient or an asymmetry that the structure's symmetry forbids. Where it makes a site's atoms differ, the largest is given. An NQR line leaves out the hyperfine field of that order, which would split it."], "caution": "Some of these results are doubtful; see the notes after them.", "structure": {"cell": {"a": 3.351, "c": 15.862}, "sites": [["Zr", "2g", 0, 0, 0.1901], ["Zr", "2g", 0, 0, 0.3962], ["Ta", "1a", 0, 0, 0], ["Zn", "1d", 0.5, 0.5, 0.5], ["Zn", "2h", 0.5, 0.5, 0.0883], ["Zn", "2h", 0.5, 0.5, 0.2929]], "relaxed_in": "r²SCAN", "starting_structure": "a calculated one from the Alexandria database"}, "values": {"sites": {"Zr1": {"Vzz_1e21_V_per_m2": -1.92, "asymmetry": 0.0, "isotope": "91Zr", "quadrupole_coupling_size_MHz": 8.16, "highest_NQR_line_MHz": 2.45}, "Zr2": {"Vzz_1e21_V_per_m2": 0.29, "asymmetry": 0.0, "isotope": "91Zr", "quadrupole_coupling_size_MHz": 1.22, "highest_NQR_line_MHz": 0.366}, "Ta": {"Vzz_1e21_V_per_m2": -0.37, "asymmetry": 0.0, "isotope": "181Ta", "quadrupole_coupling_size_MHz": 28.3, "highest_NQR_line_MHz": 6.06}, "Zn1": {"Vzz_1e21_V_per_m2": -0.12, "asymmetry": 0.0, "Vzz_axis": "along c", "isotope": "67Zn", "quadrupole_coupling_size_MHz": 0.358, "highest_NQR_line_MHz": 0.107}, "Zn2": {"Vzz_1e21_V_per_m2": 0.27, "asymmetry": 0.0, "Vzz_axis": "along c (towards a neighbouring Zn)", "isotope": "67Zn", "quadrupole_coupling_size_MHz": 0.79, "highest_NQR_line_MHz": 0.237}, "Zn3": {"Vzz_1e21_V_per_m2": 0.23, "asymmetry": 0.0, "Vzz_axis": "along c", "isotope": "67Zn", "quadrupole_coupling_size_MHz": 0.668, "highest_NQR_line_MHz": 0.2}}}, "ground_state": {"method": "r²SCAN", "program": "dft", "energy_above_hull_meV_per_atom": 89, "magnetic_order": "antiferromagnetic"}, "notes_on_the_results": {"notes": ["At Zn1, a coarser mesh of k-points changes the gradient by 17%.", "At Zn2, a coarser mesh of k-points changes the gradient by 10%.", "At Zr1, Zr2 and Ta, a coarser mesh of k-points may change the gradient by up to a quarter, or by 0.04 × 10²¹ V/m² where it is small.", "The remaining notes are on the crystal's structure and ground state.", "Only some starts reach its moments, and DFT often gives such a metal moments that the real one lacks, so this one's may not be real."]}, "run_times": {"this_property": ["r²SCAN single point with electric field gradients, 2 runs (20 atoms, spin-polarised): 32 s (256 k-points) and 48 s (512 k-points) on 16 vCPUs (AMD EPYC)."]}}